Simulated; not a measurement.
{"formula": "Cs3AgMn2Br8", "space_group": "P-3m1", "property": "effective masses", "method": {"name": "r²SCAN+U+rVV10 without spin–orbit coupling or phonons, as the bare bands' conductivity masses, averaged over each edge's carriers at 300 K", "program": "The DFT code and BoltzTraP2 26.3.1", "known_error": "We have no test on magnets, whose masses depend strongly on the functional and the U."}, "notes": ["A carrier's mass is the harmonic mean over directions.", "The distance to the next band is the least at one k-point, among the states within 0.1 eV of the edge.", "The masses are averaged over magnetic domains.", "The moments are held in their order, which a real crystal may have lost at 300 K. Another order, even of nearly the same energy, can halve or double a heavy mass.", "These masses can depend strongly on the U, and with the same U two codes differed by a quarter in one of our tests. Real carriers in such a crystal may hop as small polarons, which are left out.", "The remaining notes are on the crystal's structure and ground state.", "In our tests on five chlorides and bromides, the gap in r²SCAN with a U was up to 1.5 eV too narrow.", "r²SCAN+U+rVV10 can choose the wrong magnetic order, or give one to a crystal that really has none."], "structure": {"cell": {"a": 7.633, "c": 9.996}, "sites": [["Cs", "1a", 0, 0, 0], ["Cs", "2d", "1/3", "2/3", 0.3839], ["Ag", "1b", 0, 0, 0.5], ["Mn", "2d", "1/3", "2/3", 0.7952], ["Br", "2d", "1/3", "2/3", 0.0396], ["Br", "6i", 0.1624, 0.8376, 0.6849]], "relaxed_in": "r²SCAN+U+rVV10 (U = 1.7 eV on Mn)", "starting_structure": "a calculated one from the Alexandria database"}, "values": {"electron_mass_mₑ": 0.51, "electron_masses_by_direction_mₑ": {"in the ab plane": 0.47, "along c": 0.63}, "electron_density_of_states_mass_mₑ": 0.49, "effective_density_of_conduction_states_at_300_K_per_cm3": 8.7e+18, "distance_to_the_next_conduction_band_of_its_spin_eV": 0.6, "hole_mass_mₑ": 2.0, "hole_masses_by_direction_mₑ": {"in the ab plane": 1.3, "along c": 35}, "hole_density_of_states_mass_mₑ": 3.6, "effective_density_of_valence_states_at_300_K_per_cm3": 1.7e+20, "distance_to_the_next_valence_band_of_its_spin_eV": 0.18}, "ground_state": {"method": "r²SCAN+U+rVV10", "program": "dft", "energy_above_hull_meV_per_atom": 57, "magnetic_order": "antiferromagnetic"}, "notes_on_the_results": {"notes": ["The magnetic cell is twice as large as the crystal's primitive cell. That folds the bands, so the next band can be the same one, brought from another wavevector."]}, "run_times": {"this_property": ["r²SCAN+U+rVV10 single point with band energies, 7 runs (28 atoms, 72 k-points, spin-polarised): from 39 s (bands at 22 k-points) to 7.4 min (bands at 160 k-points) on 16 vCPUs, summing to 33 min.", "BoltzTraP2, band interpolation and Boltzmann transport (28 atoms, 10 bands, 355 irreducible k-points): 4 s on 4 vCPUs (AMD EPYC).", "Together these used 8.9 vCPU-hours."]}}